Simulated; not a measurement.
{"material": "amorphous Nb₀.₉Ta₀.₁O₂.₅ on GaN", "family": "amorphous insulators on GaN and silicon carbide", "design": {"channel": "GaN", "host": "Nb", "guest": "Ta", "share": 0.1, "nitrogen": 0}, "what": "one periodic stack of amorphous Nb₀.₉Ta₀.₁O₂.₅ and GaN(0001), with two interfaces", "formula": "Ga120Nb27Ta3H18N120O84", "method": "Quenched from the melt with the learned potential PET-MAD, and partly relaxed in r²SCAN with the channel's inner planes held. The barriers use this stack's line-up, HSE06 edges for the channel, and dielectric-dependent PBE0 edges for the vibrating glass. The channel is two mirrored halves, whose backs are capped with hydrogen and face each other across a gap.", "check_against_measurements": {"summary": "Barriers for holes were compared with 18 photoemission values from three groups, mostly of simple oxides on GaN. A change of insulator within one group's values was 0.63 eV off, against 1.03 eV for predicting no change, but among the metal oxides alone it was hardly better than predicting no change. Barriers for electrons failed the same check (1.6 eV off, no better than no change), and oxynitrides, the interface's own dipole and the other properties are unchecked.", "properties": {"barrier for holes": {"bar": "missed, with an error in a change of 0.63 eV, where 0.5 was allowed and predicting no change gives 1.03", "least_change_taken_as_resolved": "0.65 eV"}}, "failed": {"barrier for electrons": "an error in a change of 1.63 eV, against a bar of 0.50 and 1.60 for predicting no change"}}, "known_limit": "Against 12 measured cases on GaN and SiC, ten of this method's conduction edges were within about 0.8 eV, as often high as low. MgO's was about 3 eV too low, and that of an oxide of Al and Ti 1.5 eV too high. So a change in the barrier for electrons between insulators was no better than predicting none.", "caveats": ["By our own rule, a cell is partly crystallised if its cations' strongest Bragg peak is over half a perfect crystal's. Glassy ones have 0.15 to 0.4 of it, and some lie between.", "The hybrid's gaps of these glasses can miss those of real films by about 2 eV either way. Silica's is 9.9 eV against a measured 8.9 (Afanas'ev and Stesmans, 2000), and MgO's barriers on GaN are 2.3 eV for holes and 0.1 for electrons, against a measured 1.2 and 2.8 (Supardan and colleagues, 2019)."], "quench_ps": 13.8, "partly_crystallised": false, "strongest_bragg_peak_of_the_cations": 0.452, "barriers_ev": {"electrons": 0.825, "holes": 1.364}, "r2scan_gap_at_one_k_point_ev": 2.358, "largest_force_left_ev_angstrom": 0.138, "structure_from_learned_potential": {"lattice_angstrom": [[9.567, 5.524, 0.0], [-9.567, 5.524, 0.0], [0.0, 0.0, 51.958]], "sites_fractional": [["Ga", 0.0046, 0.5019, 0.5402], ["Ga", 0.1668, 0.8323, 0.5401], ["Ga", 0.0019, 0.998, 0.5409], ["Ga", 0.1638, 0.3275, 0.5399], ["Ga", 0.3318, 0.6678, 0.5399], ["Ga", 0.3302, 0.1615, 0.5407], ["Ga", 0.4969, 0.5069, 0.5434], ["Ga", 0.6681, 0.8348, 0.5381], ["Ga", 0.4959, 0.9968, 0.5394], ["Ga", 0.6655, 0.3335, 0.5341], ["Ga", 0.8357, 0.6709, 0.5401], ["Ga", 0.8339, 0.1666, 0.5404], ["N", 0.1663, 0.6671, 0.5266], ["N", 0.3332, 0.9994, 0.5271], ["N", 0.1677, 0.1639, 0.527], ["N", 0.3301, 0.4979, 0.5284], ["N", 0.4996, 0.8331, 0.5269], ["N", 0.4981, 0.3369, 0.5298], ["N", 0.6652, 0.6647, 0.5283], ["N", 0.8376, 0.0029, 0.5276], ["N", 0.6654, 0.166, 0.5274], ["N", 0.8342, 0.5004, 0.5283], ["N", 0.0014, 0.8332, 0.5269], ["N", 0.9983, 0.332, 0.5281], ["Ga", 0.1672, 0.6674, 0.4899], ["Ga", 0.3327, 0.9995, 0.49], ["Ga", 0.1663, 0.1656, 0.4901], ["Ga", 0.3328, 0.4997, 0.4907], ["Ga", 0.4993, 0.8328, 0.4898], ["Ga", 0.4973, 0.334, 0.4903], ["Ga", 0.6661, 0.6658, 0.4905], ["Ga", 0.8351, 0.0007, 0.4901], ["Ga", 0.6666, 0.1648, 0.4894], ["Ga", 0.8357, 0.5021, 0.4897], ["Ga", 0.001, 0.8342, 0.49], ["Ga", 0.0001, 0.3332, 0.4904], ["N", 0.0, 0.5, 0.4777], ["N", 0.1667, 0.8333, 0.4777], ["N", 0.0, 0.0, 0.4777], ["N", 0.1667, 0.3333, 0.4777], ["N", 0.3333, 0.6667, 0.4777], ["N", 0.3333, 0.1667, 0.4777], ["N", 0.5, 0.5, 0.4777], ["N", 0.6667, 0.8333, 0.4777], ["N", 0.5, 0.0, 0.4777], ["N", 0.6667, 0.3333, 0.4777], ["N", 0.8333, 0.6667, 0.4777], ["N", 0.8333, 0.1667, 0.4777], ["Ga", 0.0, 0.5, 0.44], ["Ga", 0.1667, 0.8333, 0.44], ["Ga", 0.0, 0.0, 0.44], ["Ga", 0.1667, 0.3333, 0.44], ["Ga", 0.3333, 0.6667, 0.44], ["Ga", 0.3333, 0.1667, 0.44], ["Ga", 0.5, 0.5, 0.44], ["Ga", 0.6667, 0.8333, 0.44], ["Ga", 0.5, 0.0, 0.44], ["Ga", 0.6667, 0.3333, 0.44], ["Ga", 0.8333, 0.6667, 0.44], ["Ga", 0.8333, 0.1667, 0.44], ["N", 0.1667, 0.6667, 0.4277], ["N", 0.3333, 1.0, 0.4277], ["N", 0.1667, 0.1667, 0.4277], ["N", 0.3333, 0.5, 0.4277], ["N", 0.5, 0.8333, 0.4277], ["N", 0.5, 0.3333, 0.4277], ["N", 0.6667, 0.6667, 0.4277], ["N", 0.8333, 1.0, 0.4277], ["N", 0.6667, 0.1667, 0.4277], ["N", 0.8333, 0.5, 0.4277], ["N", 0.0, 0.8333, 0.4277], ["N", 1.0, 0.3333, 0.4277], ["Ga", 0.1667, 0.6667, 0.39], ["Ga", 0.3333, 1.0, 0.39], ["Ga", 0.1667, 0.1667, 0.39], ["Ga", 0.3333, 0.5, 0.39], ["Ga", 0.5, 0.8333, 0.39], ["Ga", 0.5, 0.3333, 0.39], ["Ga", 0.6667, 0.6667, 0.39], ["Ga", 0.8333, 1.0, 0.39], ["Ga", 0.6667, 0.1667, 0.39], ["Ga", 0.8333, 0.5, 0.39], ["Ga", 0.0, 0.8333, 0.39], ["Ga", 1.0, 0.3333, 0.39], ["N", 0.0, 0.5, 0.3777], ["N", 0.1667, 0.8333, 0.3777], ["N", 0.0, 0.0, 0.3777], ["N", 0.1667, 0.3333, 0.3777], ["N", 0.3333, 0.6667, 0.3777], ["N", 0.3333, 0.1667, 0.3777], ["N", 0.5, 0.5, 0.3777], ["N", 0.6667, 0.8333, 0.3777], ["N", 0.5, 0.0, 0.3777], ["N", 0.6667, 0.3333, 0.3777], ["N", 0.8333, 0.6667, 0.3777], ["N", 0.8333, 0.1667, 0.3777], ["Ga", 0.0, 0.5, 0.3401], ["Ga", 0.1667, 0.8333, 0.3401], ["Ga", 0.0, 0.0, 0.3401], ["Ga", 0.1667, 0.3333, 0.3401], ["Ga", 0.3333, 0.6667, 0.3401], ["Ga", 0.3333, 0.1667, 0.3401], ["Ga", 0.5, 0.5, 0.3401], ["Ga", 0.6667, 0.8333, 0.3401], ["Ga", 0.5, 0.0, 0.3401], ["Ga", 0.6667, 0.3333, 0.3401], ["Ga", 0.8333, 0.6667, 0.3401], ["Ga", 0.8333, 0.1667, 0.3401], ["N", 0.1667, 0.6667, 0.3277], ["N", 0.3333, 1.0, 0.3277], ["N", 0.1667, 0.1667, 0.3277], ["N", 0.3333, 0.5, 0.3277], ["N", 0.5, 0.8333, 0.3277], ["N", 0.5, 0.3333, 0.3277], ["N", 0.6667, 0.6667, 0.3277], ["N", 0.8333, 1.0, 0.3277], ["N", 0.6667, 0.1667, 0.3277], ["N", 0.8333, 0.5, 0.3277], ["N", 0.0, 0.8333, 0.3277], ["N", 1.0, 0.3333, 0.3277], ["H", 0.3333, 1.0, 0.3081], ["H", 0.1667, 0.1667, 0.3081], ["H", 0.3333, 0.5, 0.3081], ["H", 0.5, 0.8333, 0.3081], ["H", 0.6667, 0.6667, 0.3081], ["H", 0.6667, 0.1667, 0.3081], ["H", 0.8333, 0.5, 0.3081], ["H", 0.0, 0.8333, 0.3081], ["H", 1.0, 0.3333, 0.3081], ["Ga", 0.9967, 0.4985, 0.9994], ["Ga", 0.166, 0.8387, 0.9996], ["Ga", 0.994, 0.9993, 0.0006], ["Ga", 0.1628, 0.337, 0.999], ["Ga", 0.3338, 0.6718, 0.9993], ["Ga", 0.3322, 0.1691, 0.0018], ["Ga", 0.4998, 0.5031, 0.0004], ["Ga", 0.664, 0.8351, 0.9979], ["Ga", 0.4973, 0.0025, 0.9998], ["Ga", 0.666, 0.3384, 0.0001], ["Ga", 0.8367, 0.671, 0.0005], ["Ga", 0.8287, 0.1633, 0.0023], ["N", 0.1639, 0.6681, 0.011], ["N", 0.3325, 0.0017, 0.0132], ["N", 0.1631, 0.1699, 0.0114], ["N", 0.3313, 0.5027, 0.0115], ["N", 0.5002, 0.8372, 0.0122], ["N", 0.4998, 0.3375, 0.0127], ["N", 0.6679, 0.6703, 0.0115], ["N", 0.8281, 0.9959, 0.0137], ["N", 0.6622, 0.1701, 0.0121], ["N", 0.8336, 0.5026, 0.0127], ["N", 0.0007, 0.8365, 0.0131], ["N", 0.9965, 0.3333, 0.0126], ["Ga", 0.1663, 0.667, 0.0492], ["Ga", 0.3333, 0.9995, 0.0502], ["Ga", 0.1656, 0.1671, 0.0496], ["Ga", 0.333, 0.5005, 0.0495], ["Ga", 0.5009, 0.8341, 0.0495], ["Ga", 0.5007, 0.3343, 0.0501], ["Ga", 0.6675, 0.6682, 0.0494], ["Ga", 0.8322, 0.9983, 0.0503], ["Ga", 0.6655, 0.167, 0.0499], ["Ga", 0.8338, 0.5004, 0.0499], ["Ga", 0.0004, 0.8337, 0.0501], ["Ga", 0.9999, 0.3336, 0.05], ["N", 0.0, 0.5, 0.0623], ["N", 0.1667, 0.8333, 0.0623], ["N", 0.0, 0.0, 0.0623], ["N", 0.1667, 0.3333, 0.0623], ["N", 0.3333, 0.6667, 0.0623], ["N", 0.3333, 0.1667, 0.0623], ["N", 0.5, 0.5, 0.0623], ["N", 0.6667, 0.8333, 0.0623], ["N", 0.5, 0.0, 0.0623], ["N", 0.6667, 0.3333, 0.0623], ["N", 0.8333, 0.6667, 0.0623], ["N", 0.8333, 0.1667, 0.0623], ["Ga", 0.0, 0.5, 0.1], ["Ga", 0.1667, 0.8333, 0.1], ["Ga", 0.0, 0.0, 0.1], ["Ga", 0.1667, 0.3333, 0.1], ["Ga", 0.3333, 0.6667, 0.1], ["Ga", 0.3333, 0.1667, 0.1], ["Ga", 0.5, 0.5, 0.1], ["Ga", 0.6667, 0.8333, 0.1], ["Ga", 0.5, 0.0, 0.1], ["Ga", 0.6667, 0.3333, 0.1], ["Ga", 0.8333, 0.6667, 0.1], ["Ga", 0.8333, 0.1667, 0.1], ["N", 0.1667, 0.6667, 0.1123], ["N", 0.3333, 1.0, 0.1123], ["N", 0.1667, 0.1667, 0.1123], ["N", 0.3333, 0.5, 0.1123], ["N", 0.5, 0.8333, 0.1123], ["N", 0.5, 0.3333, 0.1123], ["N", 0.6667, 0.6667, 0.1123], ["N", 0.8333, 1.0, 0.1123], ["N", 0.6667, 0.1667, 0.1123], ["N", 0.8333, 0.5, 0.1123], ["N", 0.0, 0.8333, 0.1123], ["N", 1.0, 0.3333, 0.1123], ["Ga", 0.1667, 0.6667, 0.15], ["Ga", 0.3333, 1.0, 0.15], ["Ga", 0.1667, 0.1667, 0.15], ["Ga", 0.3333, 0.5, 0.15], ["Ga", 0.5, 0.8333, 0.15], ["Ga", 0.5, 0.3333, 0.15], ["Ga", 0.6667, 0.6667, 0.15], ["Ga", 0.8333, 1.0, 0.15], ["Ga", 0.6667, 0.1667, 0.15], ["Ga", 0.8333, 0.5, 0.15], ["Ga", 0.0, 0.8333, 0.15], ["Ga", 1.0, 0.3333, 0.15], ["N", 0.0, 0.5, 0.1623], ["N", 0.1667, 0.8333, 0.1623], ["N", 0.0, 0.0, 0.1623], ["N", 0.1667, 0.3333, 0.1623], ["N", 0.3333, 0.6667, 0.1623], ["N", 0.3333, 0.1667, 0.1623], ["N", 0.5, 0.5, 0.1623], ["N", 0.6667, 0.8333, 0.1623], ["N", 0.5, 0.0, 0.1623], ["N", 0.6667, 0.3333, 0.1623], ["N", 0.8333, 0.6667, 0.1623], ["N", 0.8333, 0.1667, 0.1623], ["Ga", 0.0, 0.5, 0.1999], ["Ga", 0.1667, 0.8333, 0.1999], ["Ga", 0.0, 0.0, 0.1999], ["Ga", 0.1667, 0.3333, 0.1999], ["Ga", 0.3333, 0.6667, 0.1999], ["Ga", 0.3333, 0.1667, 0.1999], ["Ga", 0.5, 0.5, 0.1999], ["Ga", 0.6667, 0.8333, 0.1999], ["Ga", 0.5, 0.0, 0.1999], ["Ga", 0.6667, 0.3333, 0.1999], ["Ga", 0.8333, 0.6667, 0.1999], ["Ga", 0.8333, 0.1667, 0.1999], ["N", 0.1667, 0.6667, 0.2123], ["N", 0.3333, 1.0, 0.2123], ["N", 0.1667, 0.1667, 0.2123], ["N", 0.3333, 0.5, 0.2123], ["N", 0.5, 0.8333, 0.2123], ["N", 0.5, 0.3333, 0.2123], ["N", 0.6667, 0.6667, 0.2123], ["N", 0.8333, 1.0, 0.2123], ["N", 0.6667, 0.1667, 0.2123], ["N", 0.8333, 0.5, 0.2123], ["N", 0.0, 0.8333, 0.2123], ["N", 1.0, 0.3333, 0.2123], ["H", 0.3333, 1.0, 0.2319], ["H", 0.1667, 0.1667, 0.2319], ["H", 0.3333, 0.5, 0.2319], ["H", 0.5, 0.8333, 0.2319], ["H", 0.6667, 0.6667, 0.2319], ["H", 0.6667, 0.1667, 0.2319], ["H", 0.8333, 0.5, 0.2319], ["H", 0.0, 0.8333, 0.2319], ["H", 1.0, 0.3333, 0.2319], ["O", 0.5077, 0.5193, 0.965], ["O", 0.602, 0.1756, 0.8122], ["Ta", 0.047, 0.3819, 0.937], ["Nb", 0.4228, 0.5817, 0.6088], ["O", 0.6493, 0.9594, 0.9226], ["O", 0.8982, 0.0881, 0.6773], ["Nb", 0.5685, 0.906, 0.6477], ["O", 0.8856, 0.8329, 0.6255], ["Nb", 0.4681, 0.8409, 0.9402], ["Nb", 0.149, 0.3426, 0.8746], ["Nb", 0.0453, 0.0597, 0.702], ["O", 0.6071, 0.6618, 0.8566], ["Ta", 0.4233, 0.0936, 0.8105], ["O", 0.3211, 0.136, 0.5759], ["O", 0.8797, 0.4142, 0.9189], ["O", 0.3522, 0.7104, 0.9646], ["O", 0.4385, 0.6716, 0.9183], ["O", 0.0141, 0.1396, 0.8743], ["O", 0.8793, 0.5845, 0.8768], ["O", 0.686, 0.8259, 0.663], ["O", 0.4718, 0.9952, 0.9635], ["Nb", 0.0069, 0.856, 0.9407], ["O", 0.3682, 0.0927, 0.7748], ["O", 0.1111, 0.102, 0.7813], ["Nb", 0.1709, 0.6452, 0.5976], ["Nb", 0.2657, 0.1691, 0.7588], ["Nb", 0.0373, 0.5811, 0.8928], ["O", 0.9264, 0.1908, 0.9265], ["O", 0.4578, 0.1153, 0.8721], ["O", 0.0468, 0.1236, 0.6267], ["O", 0.8775, 0.8174, 0.8662], ["O", 0.6713, 0.8677, 0.5725], ["O", 0.3519, 0.1719, 0.9669], ["Nb", 0.3731, 0.3833, 0.7005], ["Nb", 0.5389, 0.5682, 0.9311], ["Nb", 0.2073, 0.2238, 0.812], ["O", 0.4782, 0.5316, 0.6392], ["O", 0.8621, 0.6941, 0.5745], ["O", 0.3264, 0.5292, 0.8703], ["Nb", 0.4752, 0.3394, 0.6384], ["O", 0.3419, 0.9267, 0.8322], ["Nb", 0.1773, 0.1634, 0.5971], ["O", 0.5995, 0.4315, 0.8734], ["O", 0.3687, 0.9002, 0.9188], ["O", 0.5858, 0.8149, 0.7119], ["O", 0.2851, 0.2514, 0.8741], ["O", 0.1448, 0.2713, 0.5738], ["O", 0.3279, 0.3231, 0.6119], ["O", 0.0387, 0.4318, 0.8735], ["O", 0.4682, 0.8421, 0.8701], ["O", 0.0271, 0.6762, 0.614], ["O", 0.882, 0.9843, 0.721], ["Nb", 0.5304, 0.6838, 0.6859], ["O", 0.0213, 0.9863, 0.5759], ["O", 0.426, 0.7529, 0.6637], ["O", 0.3647, 0.2108, 0.8253], ["O", 0.7952, 0.1544, 0.5755], ["O", 0.1701, 0.9817, 0.612], ["O", 0.1626, 0.3564, 0.9094], ["O", 0.1836, 0.9564, 0.8733], ["Nb", 0.7355, 0.6306, 0.8793], ["O", 0.765, 0.0064, 0.6255], ["O", 0.4223, 0.1532, 0.6253], ["O", 0.4135, 0.2931, 0.6737], ["O", 0.5467, 0.0181, 0.6207], ["O", 0.1412, 0.5629, 0.9203], ["Nb", 0.3414, 0.0462, 0.9427], ["O", 0.8906, 0.9028, 0.9217], ["O", 0.4865, 0.5379, 0.5779], ["O", 0.8749, 0.6785, 0.9651], ["O", 0.4534, 0.1906, 0.9194], ["Ta", 0.4874, 0.6884, 0.8791], ["O", 0.3408, 0.5332, 0.6944], ["O", 0.5295, 0.772, 0.6143], ["O", 0.0354, 0.5179, 0.5747], ["O", 0.7328, 0.1308, 0.7246], ["O", 0.0277, 0.9547, 0.6724], ["Nb", 0.8141, 0.0115, 0.9415], ["O", 0.0795, 0.0363, 0.8301], ["O", 0.1871, 0.7289, 0.8764], ["O", 0.5702, 0.544, 0.6955], ["O", 0.1695, 0.884, 0.9651], ["O", 0.499, 0.0052, 0.5751], ["O", 0.1765, 0.827, 0.5753], ["O", 0.2343, 0.5398, 0.6167], ["O", 0.4318, 0.4142, 0.9135], ["Nb", 0.6672, 0.998, 0.5935], ["O", 0.6909, 0.3799, 0.9648], ["O", 0.2978, 0.8269, 0.617], ["O", 0.16, 0.3258, 0.8326], ["O", 0.144, 0.3615, 0.9642], ["O", 0.1608, 0.0546, 0.73], ["Nb", 0.9915, 0.8086, 0.5993], ["O", 0.9549, 0.9689, 0.9659], ["O", 0.1709, 0.9992, 0.9246], ["Nb", 0.9098, 0.9859, 0.6468], ["Nb", 0.0403, 0.9906, 0.864], ["O", 0.8019, 0.115, 0.9688], ["O", 0.3195, 0.3272, 0.7837], ["Nb", 0.4468, 0.2716, 0.887], ["O", 0.6438, 0.8328, 0.962], ["O", 0.3257, 0.6773, 0.5747], ["O", 0.17, 0.25, 0.6971], ["O", 0.6513, 0.4202, 0.6333], ["O", 0.9743, 0.474, 0.9636], ["O", 0.6294, 0.0325, 0.6746], ["O", 0.3746, 0.3197, 0.7338], ["Nb", 0.3567, 0.9995, 0.6028], ["Nb", 0.7348, 0.0126, 0.7041], ["O", 0.7069, 0.5503, 0.9205], ["Nb", 0.3392, 0.918, 0.8684], ["Nb", 0.8269, 0.5065, 0.9431], ["O", 0.6502, 0.711, 0.9017], ["O", 0.9879, 0.6941, 0.9223]]}, "structure_after_r2scan": {"lattice_angstrom": [[9.567, 5.524, 0.0], [-9.567, 5.524, 0.0], [0.0, 0.0, 51.958]], "sites_fractional": [["Ga", 0.0041, 0.5016, 0.5404], ["Ga", 0.1657, 0.8314, 0.5402], ["Ga", 0.0018, 0.9979, 0.5408], ["Ga", 0.1631, 0.3272, 0.5398], ["Ga", 0.3317, 0.6676, 0.5405], ["Ga", 0.3299, 0.1612, 0.5407], ["Ga", 0.4967, 0.5072, 0.5431], ["Ga", 0.6677, 0.8355, 0.5386], ["Ga", 0.4952, 0.9968, 0.5393], ["Ga", 0.6657, 0.3336, 0.5346], ["Ga", 0.835, 0.6708, 0.5402], ["Ga", 0.8332, 0.1664, 0.5404], ["N", 0.1667, 0.667, 0.5269], ["N", 0.3321, 0.9987, 0.5272], ["N", 0.1676, 0.1637, 0.527], ["N", 0.3294, 0.4979, 0.5284], ["N", 0.4989, 0.8329, 0.5271], ["N", 0.4979, 0.3368, 0.5299], ["N", 0.6653, 0.6659, 0.5283], ["N", 0.8374, 0.003, 0.5277], ["N", 0.6647, 0.1658, 0.5274], ["N", 0.8343, 0.5008, 0.5284], ["N", 0.0011, 0.833, 0.527], ["N", 0.9979, 0.3321, 0.5281], ["Ga", 0.1674, 0.6674, 0.4901], ["Ga", 0.3325, 0.9994, 0.4901], ["Ga", 0.1663, 0.1657, 0.4901], ["Ga", 0.3326, 0.4999, 0.4907], ["Ga", 0.4992, 0.8327, 0.4899], ["Ga", 0.4974, 0.334, 0.4904], ["Ga", 0.6662, 0.6662, 0.4905], ["Ga", 0.8349, 0.0007, 0.4902], ["Ga", 0.6665, 0.1649, 0.4895], ["Ga", 0.8356, 0.5021, 0.4899], ["Ga", 0.0009, 0.8341, 0.4901], ["Ga", 0.0, 0.3332, 0.4904], ["N", 0.0, 0.5, 0.4777], ["N", 0.1667, 0.8333, 0.4777], ["N", 0.0, 0.0, 0.4777], ["N", 0.1667, 0.3333, 0.4777], ["N", 0.3333, 0.6667, 0.4777], ["N", 0.3333, 0.1667, 0.4777], ["N", 0.5, 0.5, 0.4777], ["N", 0.6667, 0.8333, 0.4777], ["N", 0.5, 0.0, 0.4777], ["N", 0.6667, 0.3333, 0.4777], ["N", 0.8333, 0.6667, 0.4777], ["N", 0.8333, 0.1667, 0.4777], ["Ga", 0.0, 0.5, 0.44], ["Ga", 0.1667, 0.8333, 0.44], ["Ga", 0.0, 0.0, 0.44], ["Ga", 0.1667, 0.3333, 0.44], ["Ga", 0.3333, 0.6667, 0.44], ["Ga", 0.3333, 0.1667, 0.44], ["Ga", 0.5, 0.5, 0.44], ["Ga", 0.6667, 0.8333, 0.44], ["Ga", 0.5, 0.0, 0.44], ["Ga", 0.6667, 0.3333, 0.44], ["Ga", 0.8333, 0.6667, 0.44], ["Ga", 0.8333, 0.1667, 0.44], ["N", 0.1667, 0.6667, 0.4277], ["N", 0.3333, 1.0, 0.4277], ["N", 0.1667, 0.1667, 0.4277], ["N", 0.3333, 0.5, 0.4277], ["N", 0.5, 0.8333, 0.4277], ["N", 0.5, 0.3333, 0.4277], ["N", 0.6667, 0.6667, 0.4277], ["N", 0.8333, 1.0, 0.4277], ["N", 0.6667, 0.1667, 0.4277], ["N", 0.8333, 0.5, 0.4277], ["N", 0.0, 0.8333, 0.4277], ["N", 1.0, 0.3333, 0.4277], ["Ga", 0.1667, 0.6667, 0.39], ["Ga", 0.3333, 1.0, 0.39], ["Ga", 0.1667, 0.1667, 0.39], ["Ga", 0.3333, 0.5, 0.39], ["Ga", 0.5, 0.8333, 0.39], ["Ga", 0.5, 0.3333, 0.39], ["Ga", 0.6667, 0.6667, 0.39], ["Ga", 0.8333, 1.0, 0.39], ["Ga", 0.6667, 0.1667, 0.39], ["Ga", 0.8333, 0.5, 0.39], ["Ga", 0.0, 0.8333, 0.39], ["Ga", 1.0, 0.3333, 0.39], ["N", 0.0, 0.5, 0.3777], ["N", 0.1667, 0.8333, 0.3777], ["N", 0.0, 0.0, 0.3777], ["N", 0.1667, 0.3333, 0.3777], ["N", 0.3333, 0.6667, 0.3777], ["N", 0.3333, 0.1667, 0.3777], ["N", 0.5, 0.5, 0.3777], ["N", 0.6667, 0.8333, 0.3777], ["N", 0.5, 0.0, 0.3777], ["N", 0.6667, 0.3333, 0.3777], ["N", 0.8333, 0.6667, 0.3777], ["N", 0.8333, 0.1667, 0.3777], ["Ga", 0.0, 0.5, 0.3401], ["Ga", 0.1667, 0.8333, 0.3401], ["Ga", 0.0, 0.0, 0.3401], ["Ga", 0.1667, 0.3333, 0.3401], ["Ga", 0.3333, 0.6667, 0.3401], ["Ga", 0.3333, 0.1667, 0.3401], ["Ga", 0.5, 0.5, 0.3401], ["Ga", 0.6667, 0.8333, 0.3401], ["Ga", 0.5, 0.0, 0.3401], ["Ga", 0.6667, 0.3333, 0.3401], ["Ga", 0.8333, 0.6667, 0.3401], ["Ga", 0.8333, 0.1667, 0.3401], ["N", 0.1667, 0.6667, 0.3277], ["N", 0.3333, 1.0, 0.3277], ["N", 0.1667, 0.1667, 0.3277], ["N", 0.3333, 0.5, 0.3277], ["N", 0.5, 0.8333, 0.3277], ["N", 0.5, 0.3333, 0.3277], ["N", 0.6667, 0.6667, 0.3277], ["N", 0.8333, 1.0, 0.3277], ["N", 0.6667, 0.1667, 0.3277], ["N", 0.8333, 0.5, 0.3277], ["N", 0.0, 0.8333, 0.3277], ["N", 1.0, 0.3333, 0.3277], ["H", 0.3333, 1.0, 0.3081], ["H", 0.1667, 0.1667, 0.3081], ["H", 0.3333, 0.5, 0.3081], ["H", 0.5, 0.8333, 0.3081], ["H", 0.6667, 0.6667, 0.3081], ["H", 0.6667, 0.1667, 0.3081], ["H", 0.8333, 0.5, 0.3081], ["H", 0.0, 0.8333, 0.3081], ["H", 1.0, 0.3333, 0.3081], ["Ga", 0.9987, 0.4961, 1.0], ["Ga", 0.1675, 0.8358, 0.0004], ["Ga", 0.9967, 0.997, 0.9999], ["Ga", 0.1655, 0.334, 0.9995], ["Ga", 0.336, 0.6681, 0.0001], ["Ga", 0.3345, 0.1664, 0.0011], ["Ga", 0.5024, 0.5025, 0.0001], ["Ga", 0.6668, 0.8369, 0.0001], ["Ga", 0.4987, 0.9982, 0.9999], ["Ga", 0.667, 0.3351, 0.0003], ["Ga", 0.8381, 0.668, 0.0004], ["Ga", 0.8366, 0.1667, 0.9993], ["N", 0.1662, 0.666, 0.0112], ["N", 0.3348, 0.9999, 0.0131], ["N", 0.1658, 0.1665, 0.0113], ["N", 0.334, 0.4997, 0.0118], ["N", 0.5004, 0.8346, 0.0131], ["N", 0.5009, 0.3355, 0.0123], ["N", 0.6703, 0.6698, 0.0116], ["N", 0.8336, 0.0007, 0.0129], ["N", 0.6674, 0.1669, 0.011], ["N", 0.8346, 0.5, 0.0128], ["N", 0.0016, 0.8342, 0.0131], ["N", 0.0005, 0.3327, 0.0129], ["Ga", 0.1664, 0.6665, 0.0494], ["Ga", 0.3337, 0.9997, 0.0502], ["Ga", 0.166, 0.1666, 0.0495], ["Ga", 0.3332, 0.4998, 0.0496], ["Ga", 0.5003, 0.8338, 0.0501], ["Ga", 0.5004, 0.3339, 0.0499], ["Ga", 0.6676, 0.6676, 0.0496], ["Ga", 0.8334, 0.0003, 0.0499], ["Ga", 0.667, 0.1664, 0.0493], ["Ga", 0.8338, 0.5002, 0.05], ["Ga", 0.0002, 0.8336, 0.0501], ["Ga", 0.9999, 0.3331, 0.05], ["N", 0.0, 0.5, 0.0623], ["N", 0.1667, 0.8333, 0.0623], ["N", 0.0, 0.0, 0.0623], ["N", 0.1667, 0.3333, 0.0623], ["N", 0.3333, 0.6667, 0.0623], ["N", 0.3333, 0.1667, 0.0623], ["N", 0.5, 0.5, 0.0623], ["N", 0.6667, 0.8333, 0.0623], ["N", 0.5, 0.0, 0.0623], ["N", 0.6667, 0.3333, 0.0623], ["N", 0.8333, 0.6667, 0.0623], ["N", 0.8333, 0.1667, 0.0623], ["Ga", 0.0, 0.5, 0.1], ["Ga", 0.1667, 0.8333, 0.1], ["Ga", 0.0, 0.0, 0.1], ["Ga", 0.1667, 0.3333, 0.1], ["Ga", 0.3333, 0.6667, 0.1], ["Ga", 0.3333, 0.1667, 0.1], ["Ga", 0.5, 0.5, 0.1], ["Ga", 0.6667, 0.8333, 0.1], ["Ga", 0.5, 0.0, 0.1], ["Ga", 0.6667, 0.3333, 0.1], ["Ga", 0.8333, 0.6667, 0.1], ["Ga", 0.8333, 0.1667, 0.1], ["N", 0.1667, 0.6667, 0.1123], ["N", 0.3333, 1.0, 0.1123], ["N", 0.1667, 0.1667, 0.1123], ["N", 0.3333, 0.5, 0.1123], ["N", 0.5, 0.8333, 0.1123], ["N", 0.5, 0.3333, 0.1123], ["N", 0.6667, 0.6667, 0.1123], ["N", 0.8333, 1.0, 0.1123], ["N", 0.6667, 0.1667, 0.1123], ["N", 0.8333, 0.5, 0.1123], ["N", 0.0, 0.8333, 0.1123], ["N", 1.0, 0.3333, 0.1123], ["Ga", 0.1667, 0.6667, 0.15], ["Ga", 0.3333, 1.0, 0.15], ["Ga", 0.1667, 0.1667, 0.15], ["Ga", 0.3333, 0.5, 0.15], ["Ga", 0.5, 0.8333, 0.15], ["Ga", 0.5, 0.3333, 0.15], ["Ga", 0.6667, 0.6667, 0.15], ["Ga", 0.8333, 1.0, 0.15], ["Ga", 0.6667, 0.1667, 0.15], ["Ga", 0.8333, 0.5, 0.15], ["Ga", 0.0, 0.8333, 0.15], ["Ga", 1.0, 0.3333, 0.15], ["N", 0.0, 0.5, 0.1623], ["N", 0.1667, 0.8333, 0.1623], ["N", 0.0, 0.0, 0.1623], ["N", 0.1667, 0.3333, 0.1623], ["N", 0.3333, 0.6667, 0.1623], ["N", 0.3333, 0.1667, 0.1623], ["N", 0.5, 0.5, 0.1623], ["N", 0.6667, 0.8333, 0.1623], ["N", 0.5, 0.0, 0.1623], ["N", 0.6667, 0.3333, 0.1623], ["N", 0.8333, 0.6667, 0.1623], ["N", 0.8333, 0.1667, 0.1623], ["Ga", 0.0, 0.5, 0.1999], ["Ga", 0.1667, 0.8333, 0.1999], ["Ga", 0.0, 0.0, 0.1999], ["Ga", 0.1667, 0.3333, 0.1999], ["Ga", 0.3333, 0.6667, 0.1999], ["Ga", 0.3333, 0.1667, 0.1999], ["Ga", 0.5, 0.5, 0.1999], ["Ga", 0.6667, 0.8333, 0.1999], ["Ga", 0.5, 0.0, 0.1999], ["Ga", 0.6667, 0.3333, 0.1999], ["Ga", 0.8333, 0.6667, 0.1999], ["Ga", 0.8333, 0.1667, 0.1999], ["N", 0.1667, 0.6667, 0.2123], ["N", 0.3333, 1.0, 0.2123], ["N", 0.1667, 0.1667, 0.2123], ["N", 0.3333, 0.5, 0.2123], ["N", 0.5, 0.8333, 0.2123], ["N", 0.5, 0.3333, 0.2123], ["N", 0.6667, 0.6667, 0.2123], ["N", 0.8333, 1.0, 0.2123], ["N", 0.6667, 0.1667, 0.2123], ["N", 0.8333, 0.5, 0.2123], ["N", 0.0, 0.8333, 0.2123], ["N", 1.0, 0.3333, 0.2123], ["H", 0.3333, 1.0, 0.2319], ["H", 0.1667, 0.1667, 0.2319], ["H", 0.3333, 0.5, 0.2319], ["H", 0.5, 0.8333, 0.2319], ["H", 0.6667, 0.6667, 0.2319], ["H", 0.6667, 0.1667, 0.2319], ["H", 0.8333, 0.5, 0.2319], ["H", 0.0, 0.8333, 0.2319], ["H", 1.0, 0.3333, 0.2319], ["O", 0.5191, 0.5199, 0.9646], ["O", 0.5905, 0.1409, 0.8092], ["Ta", 0.0241, 0.3368, 0.9395], ["Nb", 0.4208, 0.5904, 0.6074], ["O", 0.6538, 0.9328, 0.9214], ["O", 0.9009, 0.1008, 0.676], ["Nb", 0.566, 0.9133, 0.6476], ["O", 0.8836, 0.8359, 0.6252], ["Nb", 0.4762, 0.8229, 0.9407], ["Nb", 0.1489, 0.3092, 0.8766], ["Nb", 0.0494, 0.0726, 0.7008], ["O", 0.6009, 0.6264, 0.8561], ["Ta", 0.412, 0.0579, 0.8069], ["O", 0.3192, 0.1361, 0.5759], ["O", 0.8701, 0.3841, 0.9201], ["O", 0.3652, 0.6942, 0.9655], ["O", 0.4446, 0.6506, 0.9186], ["O", 0.0171, 0.1053, 0.874], ["O", 0.879, 0.553, 0.8778], ["O", 0.6862, 0.8323, 0.6634], ["O", 0.4737, 0.9811, 0.964], ["Nb", 0.0095, 0.8343, 0.9406], ["O", 0.3588, 0.0721, 0.7718], ["O", 0.1107, 0.0991, 0.7788], ["Nb", 0.1663, 0.647, 0.598], ["Nb", 0.2694, 0.166, 0.7573], ["Nb", 0.0384, 0.5483, 0.8939], ["O", 0.921, 0.1561, 0.9212], ["O", 0.4495, 0.0751, 0.8712], ["O", 0.0432, 0.1259, 0.6262], ["O", 0.8708, 0.7822, 0.8651], ["O", 0.6685, 0.8695, 0.5728], ["O", 0.3506, 0.1527, 0.9663], ["Nb", 0.3862, 0.396, 0.7001], ["Nb", 0.537, 0.5371, 0.9297], ["Nb", 0.2065, 0.2, 0.8113], ["O", 0.4806, 0.5373, 0.6367], ["O", 0.8591, 0.6946, 0.5747], ["O", 0.3256, 0.4975, 0.8725], ["Nb", 0.4787, 0.3493, 0.6362], ["O", 0.3338, 0.8889, 0.8286], ["Nb", 0.1729, 0.1637, 0.597], ["O", 0.6004, 0.3964, 0.8727], ["O", 0.3661, 0.8731, 0.9216], ["O", 0.5946, 0.8391, 0.713], ["O", 0.2869, 0.222, 0.8748], ["O", 0.1398, 0.2707, 0.5736], ["O", 0.323, 0.323, 0.6114], ["O", 0.0391, 0.4005, 0.8748], ["O", 0.4639, 0.8117, 0.8684], ["O", 0.0246, 0.6776, 0.6147], ["O", 0.8939, 0.0201, 0.7215], ["Nb", 0.5388, 0.7029, 0.6879], ["O", 0.0191, 0.9862, 0.5758], ["O", 0.4289, 0.765, 0.6656], ["O", 0.354, 0.1686, 0.8244], ["O", 0.7943, 0.1568, 0.5754], ["O", 0.1666, 0.9825, 0.6122], ["O", 0.1558, 0.3207, 0.911], ["O", 0.1768, 0.9227, 0.8691], ["Nb", 0.7342, 0.5967, 0.8788], ["O", 0.7601, 0.0093, 0.6255], ["O", 0.4164, 0.1552, 0.6256], ["O", 0.439, 0.3198, 0.6729], ["O", 0.5467, 0.0274, 0.6207], ["O", 0.1277, 0.5201, 0.9223], ["Nb", 0.3419, 0.0238, 0.9428], ["O", 0.8826, 0.8737, 0.9223], ["O", 0.4857, 0.5412, 0.5775], ["O", 0.8744, 0.665, 0.9653], ["O", 0.4582, 0.1612, 0.9188], ["Ta", 0.487, 0.6608, 0.8786], ["O", 0.3486, 0.542, 0.6945], ["O", 0.5253, 0.7794, 0.6147], ["O", 0.0343, 0.5199, 0.5748], ["O", 0.7369, 0.1583, 0.7229], ["O", 0.0194, 0.9564, 0.6721], ["Nb", 0.8217, 0.9929, 0.9401], ["O", 0.0679, 0.0066, 0.8271], ["O", 0.1885, 0.7008, 0.8783], ["O", 0.5809, 0.5659, 0.6984], ["O", 0.1686, 0.8658, 0.9653], ["O", 0.4962, 0.0063, 0.575], ["O", 0.1718, 0.8252, 0.5756], ["O", 0.232, 0.5448, 0.6171], ["O", 0.4298, 0.378, 0.9136], ["Nb", 0.6639, 0.0019, 0.5933], ["O", 0.6869, 0.3671, 0.965], ["O", 0.2968, 0.8309, 0.6171], ["O", 0.1639, 0.2977, 0.8336], ["O", 0.1465, 0.3433, 0.9643], ["O", 0.1619, 0.0592, 0.728], ["Nb", 0.9886, 0.8096, 0.5994], ["O", 0.9607, 0.9594, 0.9652], ["O", 0.1708, 0.9725, 0.9234], ["Nb", 0.9051, 0.9896, 0.6465], ["Nb", 0.0327, 0.956, 0.8607], ["O", 0.8612, 0.1628, 0.9643], ["O", 0.3317, 0.3119, 0.7848], ["Nb", 0.4476, 0.2376, 0.8863], ["O", 0.6589, 0.8636, 0.9652], ["O", 0.3261, 0.6777, 0.5754], ["O", 0.1825, 0.2582, 0.6949], ["O", 0.6485, 0.4212, 0.6266], ["O", 0.9721, 0.4606, 0.9646], ["O", 0.6326, 0.0433, 0.6738], ["O", 0.3762, 0.3229, 0.7333], ["Nb", 0.3554, 0.0037, 0.6031], ["Nb", 0.7421, 0.0364, 0.7039], ["O", 0.708, 0.5247, 0.9198], ["Nb", 0.3326, 0.8833, 0.8645], ["Nb", 0.8295, 0.4877, 0.9439], ["O", 0.6486, 0.6799, 0.9008], ["O", 0.9905, 0.6716, 0.9231]]}, "definitions": "The barrier for holes is the channel's valence edge less the insulator's, and that for electrons is the insulator's conduction edge less the channel's. By our own rule, the glass's valence edge passes over one filled level for every 20 anions, which in oxides usually puts it 0.2 to 0.7 eV under the highest, and with nitrogen can put it further. Its conduction edge passes over up to as many empty levels that are spread over fewer than ten atoms.", "run_times": ["r²SCAN and HSE06 on the channel's crystal (4 atoms): 11 s on 16 vCPUs (Intel Xeon).", "melt, quench and vibrations of the glass with PET-MAD, 6 runs (98 atoms): 1,240 to 1,916 s each on 4 vCPUs (AMD EPYC, Intel Xeon).", "r²SCAN relaxation of the glass in the DFT code, 6 runs (98 atoms): 309 to 720 s each on 16 vCPUs (AMD EPYC, Intel Xeon).", "levels of the glass in the DFT code, once with HSE06 and twice with dielectric-dependent PBE0, 6 runs (98 atoms): 319 to 548 s each on 16 vCPUs (AMD EPYC, Intel Xeon).", "melt and quench of the insulator on the channel with PET-MAD, 10 runs (282 atoms): 625 to 2,022 s each on 16 vCPUs (AMD EPYC, Intel Xeon).", "r²SCAN relaxation of the stack in the DFT code, 10 runs (372 atoms): 559 to 1,070 s each on 16 vCPUs (AMD EPYC, Intel Xeon)."]}